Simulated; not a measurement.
{"formula": "K3HSe", "space_group": "Pm-3m", "property": "spin–orbit splittings at the band edges", "method": {"name": "r²SCAN with spin–orbit coupling", "program": "dft", "known_error": "In our tests on 11 semiconductors with no atom heavier than tellurium, r²SCAN's split-off energies were typically 5% under the measured ones (in Carrier and Wei, arXiv:cond-mat/0403409), while its gaps are usually too narrow, and its spin splittings have had only one test against measurement (Sakano et al., arXiv:1205.3005)."}, "notes": ["The bands, and so the gap, were made self-consistent with spin–orbit coupling, with no atom moved.", "The crystal has an inversion, which with time reversal keeps every level twofold, so no band's spins are split.", "The remaining notes are on the crystal's structure and ground state.", "The gap in r²SCAN+rVV10 is typically 20 to 30% too narrow, by our tests."], "values": {"r²SCAN_gap_without_the_coupling_eV": 3.62, "r²SCAN_gap_with_the_coupling_eV": 3.52, "valence_top_at": "Γ", "conduction_bottom_at": "Γ", "valence_split_off_energy_eV": 0.31, "valence_spin_splitting_meV": 0, "valence_spin_splitting_coefficient_α_eV_Å": 0, "conduction_spin_splitting_meV": 0, "conduction_spin_splitting_coefficient_α_eV_Å": 0}, "structure": {"cell": {"a": 5.095}, "sites": [["K", "3c", 0, 0.5, 0.5], ["H", "1b", 0.5, 0.5, 0.5], ["Se", "1a", 0, 0, 0]], "relaxed_in": "r²SCAN+rVV10", "starting_structure": "a calculated one from the Alexandria database"}, "ground_state": {"method": "r²SCAN+rVV10", "program": "dft", "energy_above_hull_meV_per_atom": 17, "magnetic_order": "none"}, "notes_on_the_results": {"notes": ["Without the coupling, the valence edge at Γ is a threefold level. With it, the edge there is fourfold, counting spins, and a twofold level lies 313 meV lower, which is the split-off energy.", "Without the coupling, the conduction edge isn't a threefold level that lies clear of the other bands, so it gets no split-off energy."]}, "run_times": {"this_property": ["r²SCAN single point, 2 runs (5 atoms): 5 s (5×5×5 k-mesh) and 5 s (250 k-points) on 4 vCPUs (Intel Xeon).", "r²SCAN single point with band energies, 2 runs (5 atoms, 5×5×5 k-mesh): 6 s (bands at 2 k-points) and 9 s (bands at 36 k-points) on 4 vCPUs (Intel Xeon).", "r²SCAN+SOC single point with band energies (5 atoms, 5×5×5 k-mesh, with a search for the band edges over many further k-points): 4 s on 16 vCPUs (Intel Xeon).", "Together these used 2.7 vCPU-minutes."]}}